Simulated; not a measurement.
{"formula": "Zn2In2S5", "space_group": "R3m", "property": "the gap in a hybrid whose share of exact exchange follows the crystal's screening", "method": {"name": "a dielectric-dependent hybrid, starting from the crystal as relaxed in r²SCAN+rVV10", "program": "dft", "run_in": "DD-r²SCANH with spin–orbit coupling", "in_general": "DD-r²SCANH is r²SCAN with a share 1/ε∞ of exact exchange at every range. Elements beyond Ni bring spin–orbit coupling, except beside some lanthanides. Zero-point motion, narrowing wide gaps by up to 1 eV, is omitted. Allowing for both, over 39 solids (Riemelmoser et al., 2026, Nat. Commun. 17, 8323) its mean error was 0.1 eV for gaps under 4.5 eV and 0.4 above. HSE06 rivals it only below 2 eV. The DFT code gives the permittivity and the levels, and our own scripts find the band edges among them.", "caveats": ["This hybrid has no fitted number, but its authors chose r²SCAN as its base by agreement with measured band gaps, and this crystal may have been among those compared."]}, "values": {"band_gap_by_DD-r²SCANH_in_eV": 1.06, "excess_of_the_least_direct_gap_over_the_band_gap_by_DD-r²SCANH_in_eV": 0, "electronic_permittivity_by_r²SCAN": 7.21}, "structure": {"cell": {"a": 3.864, "c": 45.492}, "sites": [["Zn", "3a", 0, 0, 0], ["Zn", "3a", 0, 0, 0.1691], ["In", "3a", 0, 0, 0.407], ["In", "3a", 0, 0, 0.585], ["S", "3a", 0, 0, 0.0961], ["S", "3a", 0, 0, 0.2233], ["S", "3a", 0, 0, 0.3522], ["S", "3a", 0, 0, 0.4886], ["S", "3a", 0, 0, 0.951]], "relaxed_in": "r²SCAN+rVV10", "starting_structure": "a calculated one from the Materials Project"}, "notes_on_the_results": {"notes": ["The DFT code calculated the crystal as relaxed in r²SCAN+rVV10, with no atom moved, in the dielectric-dependent hybrid DD-r²SCANH, which here is r²SCAN with 13.9% exact exchange at every range.", "That share is the inverse of the electronic permittivity, which by perturbation theory in r²SCAN is 7.21, the mean of the principal values 6.93, 6.93 and 7.79.", "Band gap in DD-r²SCANH, with spin–orbit coupling: 1.06 eV, direct, at Γ. Without the coupling the band gap is 1.08 eV."]}, "run_times": {"this_calculation": ["r²SCAN DFPT permittivity and Born charges with their ground state (9 atoms, 200 k-points, 200-point k-mesh for the density and further k-points of its own for the field's response): 50 s on 16 vCPUs (Intel Xeon).", "r²SCAN-based global hybrid single point (9 atoms, 100 k-points): 54 s on 16 vCPUs (AMD EPYC).", "r²SCAN-based global hybrid single point with band energies (9 atoms, 100 k-points, bands at 1 k-point): 52 s on 16 vCPUs (AMD EPYC).", "r²SCAN+SOC single point with band energies (9 atoms, 100 k-points, with a search for the band edges over many further k-points): 23 s on 16 vCPUs (AMD EPYC).", "r²SCAN-based global hybrid+SOC single point with band energies (9 atoms, 100 k-points, bands at 2 k-points): 6.6 min on 16 vCPUs (AMD EPYC).", "Together these used 2.6 vCPU-hours."]}}